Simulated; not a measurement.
{"formula": "Sr6Se5", "space_group": "C2/m", "property": "large polarons", "method": {"name": "r²SCAN+rVV10, by Fröhlich's model and Feynman's solution of it, from the band masses, the Born charges and the vibrations at Γ, with the response to a field in r²SCAN", "program": "dft", "known_error": "In our tests on six simple semiconductors and halides, the electrons' coupling lay within 20% of the value that follows from measurements in five (listed by Devreese, arXiv:cond-mat/0004497) and was half of it in CuCl (whose measured phonon we took from memory), and holes, edges of d or f bands and compounds of Pb, Bi or Po weren't tested."}, "notes": ["Spin–orbit coupling is left out. Where an edge is made of the levels of Se, other than s levels, it can change that carrier's mass severalfold, and the other values change with the mass.", "Masses are in electron masses, at the polar phonons' energy from each band edge, and α is the Fröhlich coupling. The model leaves out short-range forces, which can trap a carrier whatever its α.", "Here k is in the reciprocal vectors of the cell that is given."], "caution": "Some of these results are doubtful; see the notes after them.", "values": {"electron_frohlich_coupling": null, "electron_polaron_binding_meV": null, "electron_polaron_mass_m_e": null, "hole_frohlich_coupling": null, "hole_polaron_binding_meV": null, "hole_polaron_mass_m_e": null, "mean_longitudinal_polar_phonon_meV": 23}, "structure": {"cell": {"a": 7.625, "b": 13.206, "c": 7.627, "beta": 109.5}, "sites": [["Sr", "4i", 0.252, 0, 0.7492], ["Sr", "8j", 0.2482, 0.3346, 0.7484], ["Se", "2a", 0, 0, 0], ["Se", "4g", 0, 0.3322, 0], ["Se", "4h", 0, 0.1665, 0.5]], "relaxed_in": "r²SCAN+rVV10", "starting_structure": "a guess, made by putting other elements into a known structure and scaling its cell"}, "ground_state": {"method": "r²SCAN+rVV10", "program": "dft", "energy_above_hull_meV_per_atom": 43, "magnetic_order": "none"}, "notes_on_the_results": {"notes": ["ε∞ is 6.71 and ε₀ is 12.6, and 1/ε∞ − 1/ε₀, as a mean over directions, is 0.0694. The longitudinal polar modes that screen most lie at about 23 meV.", "Electrons, at the zone-boundary point k = (0, 1, 0): the conductivity mass is 0.54, and α uses ⟨√m⟩² = 0.58. Summed over the polar modes, α is 1.30, and with a mean phonon of 22 meV the length √(ħ/2mω) is 17.1 Å. The polaron is bound by 29.8 meV, and its mass is 0.70. By direction and band, the masses run from about 0.39 to 1.2 or more, so one mass stands for them only roughly. None of these numbers for the electrons counts as a value, since in r²SCAN+rVV10 another valley at the zone-boundary point k = (0.5, 0.5, −0.5), or a flat stretch of the band, lies within 0.05 eV of their edge, and the model leaves that out.", "Holes, at a point near k = (0.39, 0, 0.28): the conductivity mass is 2.3, and α uses ⟨√m⟩² = 3.4. Summed over the polar modes, α is 3.18, and with a mean phonon of 22 meV the length √(ħ/2mω) is 7.0 Å. The polaron is bound by 74.8 meV, and its mass is 6.7. With the band's anisotropy, the coupling is taken to add to the polaron's mass as α = 4.32 would in a round band. By direction and band, the masses run from about 1.0 to 9.5 or more, so one mass stands for them only roughly. None of these numbers for the holes counts as a value, since in r²SCAN+rVV10 another valley at a point near k = (0.01, 0.37, 0.49), or a flat stretch of the band, lies within 0.05 eV of their edge, and the model leaves that out.", "With so narrow a calculated gap, ε∞ and a light band's mass can be far off, and the polarons' values with them.", "The remaining notes are on the crystal's structure and ground state.", "In r²SCAN+rVV10, a gap as narrow as this crystal's is often half the real one, or less."]}, "run_times": {"this_property": ["r²SCAN+rVV10 finite-difference Γ-point phonons with their ground state (11 atoms, 96 k-points): 3.5 min on 16 vCPUs (Intel Xeon).", "r²SCAN DFPT permittivity and Born charges with their ground state (11 atoms, 96 k-points, further k-points of its own for the field's response): 89 s on 16 vCPUs (Intel Xeon).", "r²SCAN+rVV10 single point with band energies, 4 runs (11 atoms, 4×4×4 k-mesh): from 10 s (bands at 41 k-points) to 24 s (bands at 197 k-points) on 16 vCPUs (Intel Xeon), summing to 67 s.", "r²SCAN+rVV10 single point with band energies, 4 runs (11 atoms, 4×4×4 k-mesh): from 17 s (bands at 1 k-point) to 24 s (bands at 7 k-points) on 4 vCPUs (Intel Xeon), summing to 82 s.", "Together these used 1.7 vCPU-hours."]}}